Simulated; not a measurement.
{"film": "Ru", "face": "Ru(0001)", "precursor": "Ru(acac)3", "co_reactants": ["O3"], "abbreviations": {"Hacac": "acetylacetone (enol), C5H8O2", "acac": "acetylacetonate, C5H7O2"}, "about": "A calculated cycle of thermal atomic layer deposition (ALD), in growth on one face of the film itself, so it says nothing of nucleation on another material. Its values are calculated, and use a measurement only where they say so. The precursor and the process may never have been tried, and volatility wasn't calculated. * marks an adsorbed species, (g) a gas and (s) a solid. Formulas show which atoms are joined, and no multiple bonds.", "caveat": "In rev-vdW-DF2's tests of this slab with Cl, CO and an adatom, a finer k-mesh than the energies' moved an energy of adsorption by up to 0.01 eV (0.5%), a wider cell (where the site was the same) by 0.01 eV (0.6%), and more held layers by 0.07 eV (3.3%), where the percentages are of those energies' mean size.", "series": ["Thermal ALD on Ru(0001) with O3, in which the metal's precursor changes", "Thermal ALD on Ru(0001) from Ru(acac)3, in which the co-reactant changes", "Thermal ALD from Ru(acac)3 and O3, in which the film or its face changes"], "conditions": "Ru(acac)3 at 10 Pa for 2 s, then O3 at 100 Pa for 10 s, each followed by 5 s in vacuum.", "method": {"slab": "The slab was cut from the crystal at rev-vdW-DF2's lattice (a = 2.711, c = 4.276 Å), and is 6.4 Å thick, with its lowest 50% of atoms held.", "dft": "Plane-wave PAW DFT in our DFT code. Each adsorbed fragment and each step was calculated alone on a slab about 11 to 14 Å wide. Learned potentials proposed poses and paths, and rev-vdW-DF2 gave the structures and the adsorbates' harmonic vibrations. r²SCAN+rVV10, optB88-vdW and RPBE are single points on those. optB88-vdW is close kin to rev-vdW-DF2, so their agreement shows little. RPBE has no dispersion, and can leave a molecule unbound on those structures, which acts as a false barrier to its landing, so its kinetics means little for bulky precursors.", "network": "The steps were listed by rule: the loss of each ligand, the scissions of small fragments, chosen transfers of H and of ligands, and the ways to volatile products. A step outside that list may be faster. A metal complex or silane that any of our cycles doses is taken only in the pose in which it lands, even where a step makes it on the face. Some have a form that is lower by 0.2 to about 2 eV, so such a step can be far too slow. A larger ligand breaks down only by the one or two routes that a rough search with the learned potential PET-MAD found easiest, and takes H in one order. That choice matters: for one Ru precursor, adding other cycles' carbon fragments cut the growth 7 to 600 times, and the precursor's own deposition thousands of times.", "rates": "Harmonic transition-state theory, on the adsorbates' own modes less a saddle's lowest, with those under 50 cm⁻¹ raised to that, and ideal gases with their full entropy. There's no tunnelling, and equivalent paths count once. Diffusion and a molecule's landing in its adsorbed state are assumed to have no barrier. An atom joins or leaves a solid, with no barrier, as a bare adatom. On a flat face a lone one usually lies well above the solid, so the last ligand may leave more easily at a real step or island. A metal atom can also do so with one of the face's O, as at a kink, and in a further run with one halogen. Either can give etching, which may or may not be real. Where DFT's layers of a compound film's own elements, or of Al or Zn, gather into islands, atoms also pass straight between those and the solids, which can speed etching as well as growth, though a step's values are a lone adatom's. Other atoms first have to leave theirs.", "simulation": "Our own mean-field rate equations, with 15 sites a nm² and nothing fitted to measurements, ran from the clean face for up to 100 cycles. Residues can go on building up for thousands, so even a growth that isn't marked as still changing may later fall, or stop. By-products never return, one with a metal, Si or B but no C or H leaves no faster than its vapour pressure in that functional allows (where it isn't also a reactant, and the calculated solids and 100 Pa of O2 can make it up; RPBE's is often many powers of ten above the others', and can give false etching), and the face keeps its structure. In a cycle, residues stay on top and block the face, and a solid that their chemical potentials favour is only noted. The precursor was also run by itself, on the steps that all its cycles on this face share, and once more with its metal's carbides, nitrides, oxides and phosphides free to grow and one atomic layer of the film within reach. Any carbon of its own can also become graphite, with no barrier, in a third such run, and in no other. In those three its own O, and its N except on a nitride, are crowded as its other fragments are. No other solid has a surface of its own, so the model can miss the growth of an oxide that ends a real window. The cycles ended sooner only where they repeated exactly, or were very slow to integrate. Any others are marked as still changing if their deposit varied by over 5% plus 0.005 atoms a nm² in the last 30, unless they swing. A swing's mean can depend on the time steps. Bare foreign adatoms that are under 1e-20 a site name no solid, unless the face also holds islands of them, or bare carbon chains.", "crowding": "A fragment's binding weakens as in DFT's layers of it, or of one with the same two or more atoms other than H, and steeply beyond the densest, which a small cell can make too sharp for a large ligand. Any other, and NH3, is raised by the layer's spreading pressure times its van der Waals footprint, and if it's volatile by at most its binding. Any attraction in DFT's layers is left out, unless single atoms gather into islands. A gas with a calculated vapour pressure counts as volatile above 1e-4 Pa, a sharp switch that can itself start or stop the growth. Only this cycle's own layers lend their curves, so another cycle on this face may crowd the same fragment differently. A molecule that may lie on top of the layer takes almost no room, so one that evaporates slowly can pile up past a layer. A metal complex's saddle is raised as its reactants are, and any other by the mean of its two sides. There are no hydrogen bonds between unlike species, so NH3 and H2O are hindered too much. In 5678 of our rev-vdW-DF2 calculations of a fragment or a saddle in a layer of another, made after this rule was chosen, the mean rise was 0.52 eV, and 0.80 eV by this rule, whose mean error was 0.50 eV (77% of the rises' mean size). 40% of those layers were of O, CO, Cl or F, and 75% on pure metals. A full layer can jam, since a step's products need their whole size in it, which can give a false lack of growth. Growth can be very sensitive to those sizes: making one residue 7% smaller cut one cycle's a hundredfold, and giving fragments that differ only in H their own sizes, in place of one, moved some onsets by over 200 K, in several functionals alike. The model also assumes that H crowds only H, that bare metal atoms crowd only each other, that a co-reactant's own O, N, halogen, Si, B, Al or Zn species crowd only each other (but for O beside a halide or oxide precursor), and that all the rest crowd each other. In DFT's layers those groups do crowd each other. The assumption stands in for a real layer's defects and for reactions on top of it, so the groups' amounts can add up to more than a real face holds. One further run has a single group. Where a layer was calculated in two cells, and its lone fragment binds more strongly in the wider one than in the narrower, that gain is left out, as is any smaller repulsion."}, "checks_against_measurements": ["This model missed our pass mark against published processes (70% of each outcome right, and temperatures within 50 K, better than guessing their median and 75% in order). So did an earlier version, whose cases guided its changes. It ran at its own doses, on flat faces, and is fitted to no case, but wasn't built blind to any. Growth counted, self-limited or not, at any temperature that the paper tried, unless one foreign solid stayed favoured. The figures are rev-vdW-DF2's. Its new cases are too few for a pass. Of 6 processes that grew the metal, it grew it in 3, but all of those are just old cases with one more dose. In 6 that grew an oxide or a nitride, it grew no metal, but nothing else either. For 7 precursors, its temperatures of decomposition were a mean 219 K from the published ones (42% of the absolute temperature; +162 K with its sign), or 120 K (23%; +40 K) if their carbon can become graphite, against 85 K for guessing their median. Many of the published ones are only upper bounds, and one is disputed. On the old cases, which are no test of the changes, it grew the metal in 19 of the 24 that did (RPBE in 4, and rev-vdW-DF2 in 2 if every adsorbate crowds every other), and wrongly in 3 of the 11 that didn't. It was off by 78 K (16%; +58 K) in 18 lowest reported temperatures of growth, against 47 K for guessing, and by 267 K (50%; +255 K) in 8 of decomposition, or 126 K (24%; +37 K) with graphite, against 86 K. Temperatures outside 50 to 650 °C count as those ends, and without graphite 9 of the 15 precursors didn't decompose below 650 °C. Most of the processes that grew the metal burn the ligands of Ru, Rh or Ir, and none confirms the model's growth from a chloride, or of a silicide or an aluminide.", "Against the tabulated enthalpies of 26 whole reactions of 12 precursors (halides, carbonyls and RuO₄), for each molecule of precursor, the mean absolute error was 1.57 eV (47% of the mean size) in rev-vdW-DF2, 1.59 (47%) in r²SCAN+rVV10, 1.94 (57%) in optB88-vdW and 1.76 (52%) in RPBE. Every one was too far uphill in every method, so the methods' spread doesn't show this error. VASP repeated three of them in all but RPBE, and was a further 0.05 to 0.36 eV uphill (2% to 13% of the error). In rev-vdW-DF2, 93 differences between them of over 0.3 eV (5.1 on average) were 15% off, and 95% had the right sign. So rev-vdW-DF2 missed our pass mark (0.5 eV and 15%). For 3 that burn two precursors' ligands, the mean absolute error was 5.53 eV (8.9% of the mean size) in rev-vdW-DF2, 4.46 (7.1%) in r²SCAN+rVV10, 5.67 (9.1%) in optB88-vdW and 4.88 (7.8%) in RPBE. So rev-vdW-DF2 missed our pass mark (the same).", "Against 15 barriers of small molecules on Ru, Rh, Ir and NiAl, derived from measurements (three are those of functionals that match molecular beams, one of them RPBE), the mean absolute error was 0.41 eV (46% of the mean size) in rev-vdW-DF2, 0.50 (55%) in r²SCAN+rVV10, 0.35 (39%) in optB88-vdW and 0.16 (18%) in RPBE. On average rev-vdW-DF2 put the 7 from the gas 0.56 eV (77%) too low, the 5 splittings on the surface 0.29 eV (31%) too low and the 3 recombinations 0.28 eV (22%) too high. In rev-vdW-DF2, 29 differences between them of over 0.2 eV (0.87 on average) were 58% off, and 86% had the right sign. So rev-vdW-DF2 missed our pass mark (0.2 eV and 25%, with differences under 50% off and 85% right in sign). RPBE met it. Trends between faces are barely tested. No measured case had a halogen, a precursor or a large ligand, or was on Mo or a silicide.", "Against 9 binding energies of H, O and small molecules on Ru, Rh and Ir, derived from measurements, the mean absolute error was 0.33 eV (29% of the mean size) in rev-vdW-DF2, 0.49 (43%) in r²SCAN+rVV10, 0.33 (29%) in optB88-vdW and 0.29 (25%) in RPBE. In rev-vdW-DF2, all of them were too strong. RPBE's error is mostly that of NH₃ and two alkanes, which it binds too weakly or not at all. In rev-vdW-DF2, 7 differences between them of over 0.2 eV (0.61 on average) were 25% off, and 100% had the right sign. So rev-vdW-DF2 missed our pass mark (0.2 eV and 25%, with differences under 50% off and 85% right in sign). Trends between faces are barely tested. No measured case had a halogen, a precursor or a large ligand, or was on Mo or a compound."], "this_network": {"fragments": 68, "steps": {"with a saddle": 124, "with no saddle on their lowest proposed path": 3, "with an estimated top": 2, "dropped, since a fragment of theirs falls apart by itself": 1}, "layers": 11}, "how_steps_are_given": "Each functional's list is the reaction energy and the barrier (electronic, in eV), and log10 of the rate constant per second at 200, 300 and 400 °C. All are for the bare face, and count from reactants that lie apart, so crowding changes them. A rate is the constant times each reactant's coverage, and a landing's is for one site at its dose's pressure. The bonds and the prefactor are rev-vdW-DF2's, and the prefactor goes with the electronic barrier at 300 °C. The lists of fastest steps rank only scissions, chosen transfers and desorption, and not additions or most other reverse steps, which may be faster.", "cycle": {"simulation": "rev-vdW-DF2's at 300 °C", "outcome": "self-limited growth", "its last cycle's balance for each Ru atom, to two figures, without traces but with side reactions, which an endless supply of gas can make huge": "Ru(acac)3(g) + 1.2e+07 O3(g) → Ru(s) + 11 CO2(g) + 4.3 CO(g) + 10 H2(g) + 1.7e+07 O2(g) + 0.087 H2O(g)", "route": "One closed route along that cycle's net flows, for one unit of Ru. Others run beside it, so its net reaction needn't be the balance.", "net": {"reaction": "Ru(acac)3(g) + 24 O3(g) → Ru(s) + 15 CO2(g) + 21/2 H2(g) + 24 O2(g)", "electronic energy, and free energy at 200, 300 and 400 °C with each gas at 1 bar, in eV": {"rev-vdW-DF2": [-77.02, -94.39, -97.67, -100.91], "r²SCAN+rVV10": [-86.98, -104.35, -107.62, -110.87], "optB88-vdW": [-78.31, -95.68, -98.95, -102.2], "RPBE": [-81.87, -99.23, -102.51, -105.75]}, "agreement": "The functionals agree on the sign at 300 °C, where they differ by up to 9.95 eV, or 10% of its mean size.", "by_other_methods": {"about": "Enthalpy at 298 K, partly from measurement. The gases and the solid's free atoms are in each method, in Gaussians, with rev-vdW-DF2's vibrations. The atoms condense by their elements' measured enthalpies of sublimation (CRC Handbook, 2000), and a compound forms from its elements in rev-vdW-DF2. It has no spin–orbit coupling, whose lowering of a heavy atom would put deposition further downhill. No rate or simulation uses it. Against the tabulated enthalpies of 12 reductions of gaseous halides and oxides by H₂, the mean absolute error was 0.46 eV (20% of the mean size) in ωB97M-V, 0.55 (23%) in ωB97M(2) and 0.35 (15%) in CCSD(T). So ωB97M-V missed our pass mark (0.5 eV and 15%). On the 26 reactions by which the slabs' methods were checked, the mean absolute error was 0.72 eV (21% of the mean size) in ωB97M-V, 0.85 (25%) in ωB97M(2) and 0.32 (9.4%) in CCSD(T). On the 3 that burn ligands, the mean absolute error was 1.68 eV (2.7% of the mean size) in ωB97M-V, 1.68 (2.7%) in ωB97M(2) and 0.32 (2.1%) in CCSD(T) (on the 1 that gave a value). No scored case had Rh or Ir.", "enthalpy_at_25_°C_eV": {"ωB97M-V": -94.13, "ωB97M(2)": -93.52}}}, "doses": [{"dose": "Ru(acac)3", "sum": "Ru(acac)3(g) + 9 O* → Ru(s) + 15/2 CO2(g) + 21/2 H2(g) + 15/2 C*", "steps": [{"step": "Ru(acac)3(g) → Ru(acac)3*", "rev-vdW-DF2": [-3.3, 0.0, 3.6, 3.6, 3.5], "r²SCAN+rVV10": [-3.88, 0.0, 3.6, 3.6, 3.5], "optB88-vdW": [-3.23, 0.0, 3.6, 3.6, 3.5], "RPBE": [1.01, 1.01, -16.8, -15.0, -13.7]}, {"step": "Ru(acac)3* → Ru(CH3C(O)CHC(CH2)O)(acac)2* + H*", "rev-vdW-DF2": [-1.77, 0.24, 11.6, 11.9, 12.0], "r²SCAN+rVV10": [-2.25, 0.13, 12.8, 12.8, 12.8], "optB88-vdW": [-1.5, 0.34, 10.5, 10.9, 11.3], "RPBE": [-0.39, 0.28, 11.2, 11.5, 11.7], "bonds_at_the_saddle": "C–H 1.42 Å", "log10_prefactor": 14.0}, {"step": "Ru(CH3C(O)CHC(CH2)O)(acac)2* → Ru(acac)2* + CH3C(O)CHC(CH2)O*", "rev-vdW-DF2": [-0.54, 0.59, 7.0, 8.1, 8.9], "r²SCAN+rVV10": [-0.44, 0.82, 4.5, 6.1, 7.2], "optB88-vdW": [-0.43, 0.57, 7.3, 8.3, 9.1], "RPBE": [-0.67, 0.37, 9.4, 10.1, 10.6], "bonds_at_the_saddle": "Ru–O 2.77 Å", "log10_prefactor": 13.3}, {"step": "Ru(acac)2* → Ru(CH3C(O)CHC(CH2)O)(acac)* + H*", "rev-vdW-DF2": [-0.67, 0.23, 11.9, 12.1, 12.3], "r²SCAN+rVV10": [-0.81, 0.16, 12.7, 12.8, 12.9], "optB88-vdW": [-0.61, 0.32, 11.0, 11.3, 11.6], "RPBE": [-0.55, 0.34, 10.7, 11.1, 11.4], "bonds_at_the_saddle": "C–H 1.40 Å", "log10_prefactor": 14.1}, {"step": "Ru(CH3C(O)CHC(CH2)O)(acac)* → Ru(acac)* + CH3C(O)CHC(CH2)O*", "note": "Its top is the highest of several saddles.", "rev-vdW-DF2": [0.34, 1.27, 0.2, 2.5, 4.1], "r²SCAN+rVV10": [0.42, 1.4, -1.2, 1.3, 3.1], "optB88-vdW": [0.26, 1.33, -0.4, 2.0, 3.7], "RPBE": [-0.86, 1.04, 2.6, 4.5, 5.8], "bonds_at_the_saddle": "Ru–O 2.94 Å", "log10_prefactor": 13.6}, {"step": "Ru(acac)* → Ru(CH3C(O)CHC(CH2)O)* + H*", "rev-vdW-DF2": [-0.72, 0.23, 10.7, 10.9, 11.0], "r²SCAN+rVV10": [-0.91, 0.08, 12.4, 12.2, 12.1], "optB88-vdW": [-0.56, 0.43, 8.6, 9.2, 9.5], "RPBE": [0.11, 1.06, 1.9, 3.6, 4.8], "bonds_at_the_saddle": "C–H 1.39 Å", "log10_prefactor": 12.9}, {"step": "Ru(CH3C(O)CHC(CH2)O)* → Ru* + CH3C(O)CHC(CH2)O*", "rev-vdW-DF2": [-0.05, 0.51, 7.1, 8.0, 8.7], "r²SCAN+rVV10": [-0.1, 0.51, 7.1, 8.0, 8.7], "optB88-vdW": [0.04, 0.51, 7.1, 8.0, 8.7], "RPBE": [0.18, 0.55, 6.7, 7.7, 8.4], "bonds_at_the_saddle": "Ru–O 2.33 Å", "log10_prefactor": 12.5}, {"step": "CH3C(O)CHC(CH2)O* → CH2C(O)CHC(CH2)O* + H*", "times": "3", "rev-vdW-DF2": [-0.6, 0.17, 11.9, 12.1, 12.2], "r²SCAN+rVV10": [-0.65, 0.18, 11.8, 12.0, 12.1], "optB88-vdW": [-0.53, 0.25, 11.0, 11.3, 11.5], "RPBE": [-0.47, 0.27, 10.9, 11.2, 11.4], "bonds_at_the_saddle": "C–H 1.44 Å", "log10_prefactor": 13.5}, {"step": "CH2C(O)CHC(CH2)O* → CH2C(O)CHC(CH)O* + H*", "times": "3", "rev-vdW-DF2": [0.43, 0.96, 4.6, 6.2, 7.2], "r²SCAN+rVV10": [0.42, 0.98, 4.4, 6.0, 7.1], "optB88-vdW": [0.56, 1.09, 3.3, 5.0, 6.3], "RPBE": [0.59, 1.13, 2.9, 4.7, 6.0], "bonds_at_the_saddle": "C–H 1.65 Å", "log10_prefactor": 14.6}, {"step": "CH2C(O)CHC(CH)O* → CH2C(O)CHC(C)O* + H*", "times": "3", "rev-vdW-DF2": [-0.2, 0.45, 9.4, 10.1, 10.6], "r²SCAN+rVV10": [-0.29, 0.41, 9.9, 10.5, 10.9], "optB88-vdW": [-0.16, 0.5, 8.9, 9.7, 10.2], "RPBE": [-0.2, 0.45, 9.4, 10.1, 10.5], "bonds_at_the_saddle": "C–H 1.62 Å", "log10_prefactor": 14.0}, {"step": "CH2C(O)CHC(C)O* → CH2C(CH)O* + CCO*", "times": "3", "rev-vdW-DF2": [0.13, 0.92, 5.1, 6.7, 7.9], "r²SCAN+rVV10": [0.21, 1.06, 3.6, 5.5, 6.9], "optB88-vdW": [0.12, 0.91, 5.2, 6.8, 8.0], "RPBE": [-0.25, 0.66, 7.9, 9.1, 9.9], "bonds_at_the_saddle": "C–C 1.93 Å", "log10_prefactor": 14.9}, {"step": "CH2C(CH)O* → CH2C(C)O* + H*", "times": "3", "rev-vdW-DF2": [-0.27, 0.37, 10.2, 10.7, 11.1], "r²SCAN+rVV10": [-0.33, 0.36, 10.3, 10.8, 11.2], "optB88-vdW": [-0.23, 0.41, 9.7, 10.3, 10.8], "RPBE": [-0.22, 0.41, 9.7, 10.3, 10.8], "bonds_at_the_saddle": "C–H 1.61 Å", "log10_prefactor": 14.0}, {"step": "CH2C(C)O* → CCO* + CH2*", "times": "3", "rev-vdW-DF2": [-0.27, 0.54, 8.8, 9.7, 10.3], "r²SCAN+rVV10": [-0.24, 0.63, 7.9, 9.0, 9.7], "optB88-vdW": [-0.24, 0.61, 8.1, 9.1, 9.8], "RPBE": [-0.49, 0.41, 10.3, 10.9, 11.3], "bonds_at_the_saddle": "C–C 1.91 Å", "log10_prefactor": 14.5}, {"step": "CH2* → CH* + H*", "times": "3", "rev-vdW-DF2": [-0.59, 0.07, 12.9, 12.9, 13.0], "r²SCAN+rVV10": [-0.65, 0.06, 13.0, 13.0, 13.0], "optB88-vdW": [-0.57, 0.08, 12.7, 12.8, 12.8], "RPBE": [-0.55, 0.07, 12.8, 12.9, 12.9], "bonds_at_the_saddle": "C–H 1.50 Å", "log10_prefactor": 13.5}, {"step": "2 CH* → C2H2*", "times": "3/2", "rev-vdW-DF2": [0.42, 1.22, -0.2, 2.1, 3.7], "r²SCAN+rVV10": [0.53, 1.34, -1.6, 1.0, 2.7], "optB88-vdW": [0.45, 1.23, -0.4, 2.0, 3.6], "RPBE": [0.38, 1.17, 0.3, 2.5, 4.1], "bonds_at_the_saddle": "C–C 2.09 Å", "log10_prefactor": 12.8}, {"step": "C2H2* → CHC* + H*", "times": "3/2", "rev-vdW-DF2": [-0.07, 0.68, 7.3, 8.3, 9.1], "r²SCAN+rVV10": [-0.15, 0.65, 7.6, 8.6, 9.4], "optB88-vdW": [-0.02, 0.73, 6.7, 7.9, 8.8], "RPBE": [-0.01, 0.74, 6.6, 7.8, 8.7], "bonds_at_the_saddle": "C–H 1.59 Å", "log10_prefactor": 14.3}, {"step": "CHC* → C2* + H*", "times": "3/2", "rev-vdW-DF2": [0.48, 1.31, 0.7, 2.9, 4.5], "r²SCAN+rVV10": [0.42, 1.31, 0.7, 2.9, 4.5], "optB88-vdW": [0.52, 1.35, 0.3, 2.6, 4.2], "RPBE": [0.55, 1.37, 0.0, 2.4, 4.0], "bonds_at_the_saddle": "C–H 1.60 Å", "log10_prefactor": 14.4}, {"step": "C2* + O* → CCO*", "times": "3/2", "rev-vdW-DF2": [0.15, 2.1, -9.1, -5.2, -2.5], "r²SCAN+rVV10": [0.38, 2.34, -11.6, -7.3, -4.2], "optB88-vdW": [0.06, 2.11, -9.2, -5.3, -2.5], "RPBE": [-0.3, 2.02, -8.3, -4.5, -1.9], "bonds_at_the_saddle": "C–O 1.78 Å", "log10_prefactor": 13.3}, {"step": "CCO* → CO* + C*", "times": "15/2", "rev-vdW-DF2": [-0.63, 0.38, 9.0, 9.6, 10.0], "r²SCAN+rVV10": [-0.81, 0.31, 9.7, 10.2, 10.6], "optB88-vdW": [-0.62, 0.43, 8.4, 9.2, 9.7], "RPBE": [-0.59, 0.44, 8.4, 9.1, 9.6], "bonds_at_the_saddle": "C–C 1.76 Å", "log10_prefactor": 13.0}, {"step": "CO* + O* → CO2*", "times": "15/2", "rev-vdW-DF2": [1.39, 1.67, -4.9, -1.8, 0.4], "r²SCAN+rVV10": [1.45, 1.85, -6.7, -3.3, -0.9], "optB88-vdW": [1.46, 1.68, -5.0, -1.9, 0.3], "RPBE": [1.5, 1.68, -4.9, -1.8, 0.3], "bonds_at_the_saddle": "O–C 1.69 Å", "log10_prefactor": 12.9}, {"step": "CO2* → CO2(g)", "times": "15/2", "rev-vdW-DF2": [0.5, 0.5, 10.9, 11.8, 12.4], "r²SCAN+rVV10": [0.74, 0.74, 8.3, 9.7, 10.6], "optB88-vdW": [0.45, 0.45, 11.4, 12.2, 12.8], "RPBE": [-0.37, 0.0, 13.0, 13.1, 13.1], "log10_prefactor": 16.2}, {"step": "2 H* → H2*, with no saddle by assumption", "times": "21/2", "note": "Many starts of H2* fell apart as they relaxed on the learned potential PET-MAD, so the simulation lets it split and rejoin with no saddle, beside any path that has one. DFT didn't test that.", "reaction_energy_eV": {"rev-vdW-DF2": 0.71, "r²SCAN+rVV10": 0.77, "optB88-vdW": 0.67, "RPBE": 0.66}}, {"step": "H2* → H2(g)", "times": "21/2", "rev-vdW-DF2": [0.52, 0.52, 9.1, 9.9, 10.5], "r²SCAN+rVV10": [0.69, 0.69, 7.3, 8.5, 9.3], "optB88-vdW": [0.44, 0.44, 9.9, 10.6, 11.1], "RPBE": [0.28, 0.28, 11.6, 12.0, 12.3], "log10_prefactor": 14.5}, {"step": "Ru* → Ru(s)", "reaction_energy_eV": {"rev-vdW-DF2": -1.34, "r²SCAN+rVV10": -1.37, "optB88-vdW": -1.26, "RPBE": -1.24}}]}, {"dose": "O3", "sum": "24 O3(g) + 15/2 C* → 15/2 CO2(g) + 24 O2(g) + 9 O*", "steps": [{"step": "O3(g) → O2* + O*", "times": "24", "note": "No minimum was found for O3*, whose pieces stand for it.", "rev-vdW-DF2": [-5.37, 0.0, 5.1, 5.0, 5.0], "r²SCAN+rVV10": [-5.83, 0.0, 5.1, 5.0, 5.0], "optB88-vdW": [-5.46, 0.0, 5.1, 5.0, 5.0], "RPBE": [-4.38, 0.0, 5.1, 5.0, 5.0]}, {"step": "O2* → O2(g)", "times": "24", "rev-vdW-DF2": [1.0, 1.0, 5.8, 7.5, 8.7], "r²SCAN+rVV10": [0.82, 0.82, 7.7, 9.1, 10.1], "optB88-vdW": [1.02, 1.02, 5.5, 7.3, 8.5], "RPBE": [0.36, 0.36, 12.6, 13.1, 13.1], "log10_prefactor": 16.3}, {"step": "C* + O* → CO*", "times": "15/2", "rev-vdW-DF2": [0.25, 2.28, -10.4, -6.1, -3.2], "r²SCAN+rVV10": [0.44, 2.51, -12.7, -8.1, -4.8], "optB88-vdW": [0.18, 2.3, -10.6, -6.3, -3.3], "RPBE": [-0.21, 2.21, -9.6, -5.5, -2.6], "bonds_at_the_saddle": "C–O 1.77 Å", "log10_prefactor": 13.9}, {"step": "CO* + O* → CO2*", "times": "15/2", "values": "as above"}, {"step": "CO2* → CO2(g)", "times": "15/2", "values": "as above"}]}]}, "competing_reactions": {"fastest_steps_of_each_reactant_and_ligand": {"Ru(acac)3*": [{"step": "Ru(acac)3* → Ru(CH3C(O)CHC(CH2)O)(acac)2* + H*", "values": "as above"}, {"step": "Ru(acac)3* → Ru(acac)2* + acac*", "note": "Its top is the highest of several saddles.", "rev-vdW-DF2": [-1.77, 0.41, 8.1, 8.9, 9.5], "r²SCAN+rVV10": [-1.97, 0.45, 7.7, 8.6, 9.2], "optB88-vdW": [-1.48, 0.37, 8.5, 9.3, 9.8], "RPBE": [-0.64, 0.32, 9.1, 9.8, 10.2], "bonds_at_the_saddle": "Ru–O 2.08 Å", "log10_prefactor": 12.5}, {"step": "Ru(acac)3* + H* → Ru(acac)2* + Hacac*", "note": "Its top isn't a converged saddle, but is held where a learned potential's was.", "rev-vdW-DF2": [-1.18, 1.11, 1.6, 3.7, 5.1], "r²SCAN+rVV10": [-1.3, 1.11, 1.7, 3.7, 5.2], "optB88-vdW": [-0.93, 1.08, 1.9, 3.9, 5.3], "RPBE": [-0.16, 0.96, 3.2, 5.0, 6.3], "log10_prefactor": 13.4}, {"step": "Ru(acac)3* → Ru(acac)3(g)", "rev-vdW-DF2": [3.3, 3.3, -12.5, -6.3, -1.9], "r²SCAN+rVV10": [3.88, 3.88, -18.7, -11.4, -6.3], "optB88-vdW": [3.23, 3.23, -11.8, -5.7, -1.4], "RPBE": [-1.01, 0.0, 13.0, 13.1, 13.1], "log10_prefactor": 22.7}], "acac*": [{"step": "acac* → CH3C(O)CHC(CH2)O* + H*", "rev-vdW-DF2": [-0.54, 0.24, 12.0, 12.2, 12.4], "r²SCAN+rVV10": [-0.72, 0.12, 13.0, 13.1, 13.1], "optB88-vdW": [-0.45, 0.34, 11.0, 11.4, 11.7], "RPBE": [-0.41, 0.34, 11.0, 11.4, 11.7], "bonds_at_the_saddle": "C–H 1.43 Å", "log10_prefactor": 14.4}, {"step": "acac* + O* → CH3C(O)CHC(CH2)O* + OH*", "rev-vdW-DF2": [0.19, 1.3, 1.2, 3.3, 4.8], "r²SCAN+rVV10": [0.09, 1.3, 1.2, 3.3, 4.8], "optB88-vdW": [0.24, 1.4, 0.1, 2.4, 4.0], "RPBE": [0.25, 1.36, 0.6, 2.8, 4.4], "bonds_at_the_saddle": "C–H 1.44 Å, H–O 1.39 Å", "log10_prefactor": 14.8}]}, "the_precursor_alone": {"about": "One dose and purge of the precursor on the clean face at 400 °C, in rev-vdW-DF2's simulation.", "gases_given_off_less_taken_up_per_nm2": {"H2(g)": 8.9, "CO(g)": 5.1, "Ru(acac)3(g)": -0.85}, "left_on_each_nm2": {"C2*": 2.9, "C*": 1.8}, "one_of_its_routes": "Ru(acac)3(g) → Ru(s) + 6 CO(g) + 21/2 H2(g) + 3 C2* + 3 C*", "steps": [{"step": "Ru(acac)3(g) → Ru(acac)3*", "values": "as above"}, {"step": "Ru(acac)3* → Ru(CH3C(O)CHC(CH2)O)(acac)2* + H*", "values": "as above"}, {"step": "Ru(CH3C(O)CHC(CH2)O)(acac)2* → Ru(acac)2* + CH3C(O)CHC(CH2)O*", "values": "as above"}, {"step": "Ru(acac)2* → Ru(CH3C(O)CHC(CH2)O)(acac)* + H*", "values": "as above"}, {"step": "Ru(CH3C(O)CHC(CH2)O)(acac)* → Ru(acac)* + CH3C(O)CHC(CH2)O*", "values": "as above"}, {"step": "Ru(acac)* → Ru(CH3C(O)CHC(CH2)O)* + H*", "values": "as above"}, {"step": "Ru(CH3C(O)CHC(CH2)O)* → Ru* + CH3C(O)CHC(CH2)O*", "values": "as above"}, {"step": "CH3C(O)CHC(CH2)O* → CH2C(O)CHC(CH2)O* + H*", "times": "3", "values": "as above"}, {"step": "CH2C(O)CHC(CH2)O* → CH2C(O)CHC(CH)O* + H*", "times": "3", "values": "as above"}, {"step": "CH2C(O)CHC(CH)O* → CH2C(O)CHC(C)O* + H*", "times": "3", "values": "as above"}, {"step": "CH2C(O)CHC(C)O* → CH2C(CH)O* + CCO*", "times": "3", "values": "as above"}, {"step": "CH2C(CH)O* → CH2C(C)O* + H*", "times": "3", "values": "as above"}, {"step": "CH2C(C)O* → CCO* + CH2*", "times": "3", "values": "as above"}, {"step": "CCO* → CO* + C*", "times": "6", "values": "as above"}, {"step": "CO* → CO(g)", "times": "6", "rev-vdW-DF2": [2.03, 2.03, -5.3, -1.7, 0.8], "r²SCAN+rVV10": [2.22, 2.22, -7.3, -3.4, -0.6], "optB88-vdW": [1.99, 1.99, -4.8, -1.3, 1.1], "RPBE": [1.65, 1.65, -1.2, 1.7, 3.7], "log10_prefactor": 16.2}, {"step": "CH2* → CH* + H*", "times": "3", "values": "as above"}, {"step": "CH* + C* → CHC*", "times": "3", "rev-vdW-DF2": [0.3, 1.35, -1.4, 1.1, 2.9], "r²SCAN+rVV10": [0.41, 1.48, -2.8, 0.0, 1.9], "optB88-vdW": [0.32, 1.36, -1.5, 1.1, 2.8], "RPBE": [0.26, 1.31, -0.9, 1.5, 3.2], "bonds_at_the_saddle": "C–C 2.12 Å", "log10_prefactor": 13.0}, {"step": "CHC* → C2* + H*", "times": "3", "values": "as above"}, {"step": "2 H* → H2*, with no saddle by assumption", "times": "21/2", "values": "as above"}, {"step": "H2* → H2(g)", "times": "21/2", "values": "as above"}, {"step": "Ru* → Ru(s)", "values": "as above"}]}, "by_thermodynamics": {"about": "Each reactant's most favourable overall reaction by itself or with the film, whatever its rate, among the calculated solids and this network's gases, by rev-vdW-DF2's free energy at 300 °C.", "Ru(acac)3": {"reaction": "Ru(acac)3(g) → Ru(s) + 27/4 C(s) + 3 CO2(g) + 21/4 CH4(g)", "electronic energy, and free energy at 200, 300 and 400 °C with each gas at 1 bar, in eV": {"rev-vdW-DF2": [-4.47, -9.47, -10.4, -11.32], "r²SCAN+rVV10": [-4.12, -9.11, -10.05, -10.97], "optB88-vdW": [-4.3, -9.3, -10.24, -11.15], "RPBE": [-5.27, -10.27, -11.2, -12.12]}, "agreement": "The functionals agree on the sign at 300 °C, where they differ by up to 1.15 eV, or 11% of its mean size."}, "O3": {"reaction": "3/2 Ru(s) + O3(g) → 3/2 RuO2(s)", "electronic energy, and free energy at 200, 300 and 400 °C with each gas at 1 bar, in eV": {"rev-vdW-DF2": [-6.59, -5.51, -5.3, -5.09], "r²SCAN+rVV10": [-7.4, -6.32, -6.11, -5.9], "optB88-vdW": [-7.05, -5.96, -5.75, -5.54], "RPBE": [-5.23, -4.15, -3.94, -3.73]}, "agreement": "The functionals agree on the sign at 300 °C, where they differ by up to 2.17 eV, or 41% of its mean size."}}, "decomposition_in_the_gas": {"method": "Single points in Gaussian bases in our DFT code, on PBE0-D3(BJ) structures, for the single steps that a search with the learned potential OrbMol-v2 found likeliest. Saddles have transition-state theory's rates, and bonds that break without one a ceiling, from rejoining at every collision. The rates are for 10 Pa of the vapour in 100 Pa of N2, and are forward ones alone, so less is lost where the products rejoin. Surfaces, chains and routes of several steps aren't counted, and can be far faster. Against 5 measured rates of silanes' and aluminium alkyls' eliminations at high pressure, the rates were off by a mean factor of 18.1 in ωB97M-V, 19.8 in PBE0-D3(BJ) and 86.0 in r²SCAN-D4. As free-energy barriers, in ωB97M-V, 8 differences between them of over 0.2 eV (0.68 on average) were 29% off, and 100% had the right sign. So ωB97M-V missed our pass mark (tenfold, with differences under 50% off and 85% right in sign). No transition metal's rate was checked, nor the slowing at low pressure. These rates aren't in the simulation.", "Ru(acac)3": {"fastest_at_400_°C": "Ru(acac)3 → Ru(CH3C(O)CHCO)(acac)2 + CH3", "log10 of a ceiling on the calculated channels' forward rate per second at 200, 300 and 400 °C": {"ωB97M-V": [-11.2, -6.0, -2.2], "PBE0-D3(BJ)": [-10.8, -5.5, -1.7], "r²SCAN-D4": [-7.6, -3.1, 0.1], "ωB97M(2)": [-9.3, -4.5, -1.1]}}, "O3": {"fastest_at_400_°C": "O3 → O2 + O", "log10 of a ceiling on the calculated channels' forward rate per second at 200, 300 and 400 °C": {"ωB97M-V": [0.5, 1.8, 2.7], "PBE0-D3(BJ)": [0.5, 1.8, 2.7], "r²SCAN-D4": [-1.4, 0.2, 1.4], "ωB97M(2)": [0.3, 1.6, 2.5], "CCSD(T)": [-1.6, 0.1, 1.3]}}}}, "simulated_growth": {"about": "Simulated every 25 °C. Growth is the metal's atoms a nm² in the last cycle, and counts from 0.15. It's unlimited, as in chemical vapour deposition, if it's over 30 or if a dose of the precursor by itself still deposits over a quarter as much after 200 to 1,900 s of it, on the shared steps, which lack any traps or routes that this cycle's add. That deposit may then still be changing, by tenfold or more. What one reactant deposits otherwise is named at about that share, and etching is a net loss of the metal. Such rates assume an endless supply of gas. Self-limited growth needn't be saturated, since the cycle may clear the residues that stop a reactant by itself. A window is where growth is self-limited, the metal's share of the deposit is within 9 at.% of the film's, the precursor doesn't go on depositing with its residues, and no foreign solid is named. One is named only if it's favoured at the end of every dose (in unlimited growth, of the precursor's), among the elements and the incomplete set of compounds, nearly all binary, that were calculated. The face also has to hold over one atom a nm² of each of its foreign elements, even if only in whole ligands, so a solid may be favoured within a window too. Of several, the one that gains most for each of its atoms is named, though another may be more stable. Wherever growth passed those tests as self-limited, up to five cycles were also run with the precursor's dose 100 times as long, and likewise with that of any co-reactant with Al or Zn. The precursor's part of a deposit is its metal, and that co-reactant's is all the rest. Unless that part was then under 4.5 atoms a nm², or under 7.5 times the usual growth, whole runs followed with the dose 10 and 100 times as long, and one that swings gives its mean. A rise from one length to the next is steep if each usual dose's length adds over 0.15 atoms a nm², and over a quarter of the usual growth. Growth doesn't count as self-limited where that part passes 45 atoms a nm² (80 for the precursor on a metal, with a co-reactant of Si or B, or with one of Al or Zn where the precursor alone deposits under 0.15) with or after a steep rise, even if it then levels off. Where the hundredfold dose gave under 45, but over 13.5 and over 22.5 times the usual growth, a dose 1,000 times as long was run too, which counts only if its own rise is steep. All those runs start from the clean face, which a longer dose can poison sooner, so a rise can be missed. The amounts are given up to 400 °C, and not for the further runs. All four functionals put every checked deposition from a halide, a carbonyl or RuO4 too far uphill, by about half of its enthalpy's mean size, so a lack of growth, or etching, may be false even where they agree.", "doubt": "The precursor's carbon has no sink in the model's main runs, so any that stays shuts the face, and limits the growth by assumption. A lack of deposition by the precursor alone, or a window's upper end, is therefore no sign that it's stable. In the other limit, if its carbon can also become graphite with no barrier, which may be too easy, the precursor alone first goes on depositing at 175 °C in rev-vdW-DF2. Only bare C atoms and chains become graphite, so any other fragments can jam the face, and delay that by over 100 K. Up to 400 °C the film is etched as RuO4 in only some functionals (350 to 400 °C in RPBE), so that may be their error. Whether rev-vdW-DF2 has a window rests on which adsorbates are assumed to crowd each other.", "rev-vdW-DF2": {"outcomes": {"50 to 125 °C": "no growth of Ru, with solid RuO2 favoured", "150 °C": "self-limited growth, with solid RuO2 favoured", "175 to 650 °C": "self-limited growth"}, "°C": [100, 150, 200, 250, 300, 350, 400], "Ru in a cycle": [0, 0.59, 1.3, 1.4, 1.4, 1.5, 1.5], "Ru from the precursor alone, with no sink for its carbon": [0, 0, 0, 0, 0, 0, 0], "Ru from the precursor alone, if its residues can form solids, and its carbon graphite, with no barrier": [0, 0.025, 0.96, 15, 150, 1100, 6000], "C left in broken ligands by its first dose": [9.2, 10, 16, 13, 11, 9.0, 7.7], "at_125_°C_where_the_cycles_give_no_growth": {"left_on_each_nm2": {"O*": 16, "RuO(acac)*": 2.0, "H*": 0.065}, "most_limiting_step": "The face is still slowly filling with O, of which the doses remove less than they bring."}}, "r²SCAN+rVV10": {"outcomes": {"50 to 150 °C": "no growth of Ru, with solid RuO2 favoured", "175 °C": "self-limited growth, with solid RuO2 favoured", "200 to 650 °C": "self-limited growth"}, "°C": [100, 150, 200, 250, 300, 350, 400], "Ru in a cycle": [0, 0, 0.7, 1.3, 1.5, 1.7, 1.9], "Ru from the precursor alone, with no sink for its carbon": [0, 0.0057, 0, 0, 0, 0, 0], "Ru from the precursor alone, if its residues can form solids, and its carbon graphite, with no barrier": [0, 0.0072, 0.12, 2.3, 28, 240, 1400], "C left in broken ligands by its first dose": [9.2, 9.1, 10, 15, 12, 12, 11], "at_150_°C_where_the_cycles_give_no_growth": {"left_on_each_nm2": {"O*": 16, "H*": 1.9, "RuO(acac)*": 1.4, "Ru(CH3C(O)CHC(CH2)O)(acac)*": 0.36}, "most_limiting_step": "Ru(CH3C(O)CHC(CH2)O)(acac)* → Ru(acac)* + CH3C(O)CHC(CH2)O*, in the dose and purge of O3. Its barrier on the bare face is 1.40 eV. Made ten times faster both ways, it raises the growth a few cycles later from 0.001 to 0.24, the most of 2 tried that pile up no residue. Over the last 20 of 200 more cycles the mean growth is 0.24 with that haste, and 4e-06 without."}}, "optB88-vdW": {"outcomes": {"50 to 150 °C": "no growth of Ru, with solid RuO2 favoured", "175 °C": "self-limited growth, with solid RuO2 favoured", "200 to 650 °C": "self-limited growth"}, "°C": [100, 150, 200, 250, 300, 350, 400], "Ru in a cycle": [0, 0.091, 1.1, 1.2, 1.2, 1.4, 1.4], "Ru from the precursor alone, with no sink for its carbon": [0, 0.013, 0, 0, 0, 0, 0], "Ru from the precursor alone, if its residues can form solids, and its carbon graphite, with no barrier": [0, 0.043, 1.3, 14, 160, 1000, 5100], "C left in broken ligands by its first dose": [9.1, 9.3, 13, 11, 9.2, 8.0, 7.0], "at_150_°C_where_the_cycles_give_no_growth": {"left_on_each_nm2": {"O*": 16, "RuO(acac)*": 1.1, "Ru(CH3C(O)CHC(CH2)O)(acac)*": 0.44}, "most_limiting_step": "Ru(CH3C(O)CHC(CH2)O)(acac)* → Ru(acac)* + CH3C(O)CHC(CH2)O*, in the dose and purge of O3. Its barrier on the bare face is 1.33 eV. Made ten times faster both ways, it raises the growth a few cycles later from 0.091 to 0.78, the most of 27 tried that pile up no residue. Over the last 20 of 200 more cycles the mean growth is 0.78 with that haste, and 0.091 without."}}, "RPBE": {"outcomes": {"50 to 325 °C": "no growth of Ru, with solid RuO2 favoured", "350 to 650 °C": "etching"}, "°C": [100, 150, 200, 250, 300, 350, 400], "Ru in a cycle": [0, 0, 0, 0, 0, -1.0, -1.1], "Ru from the precursor alone, with no sink for its carbon": [0, 0, 0, 0, 0, 0, 0], "Ru from the precursor alone, if its residues can form solids, and its carbon graphite, with no barrier": [0, 0, 0, 0, 0, 0, 0], "C left in broken ligands by its first dose": [0, 0, 0, 0, 0, 0, 0], "at_325_°C_where_the_cycles_give_no_growth": {"left_on_each_nm2": {"O*": 14}}}, "rev-vdW-DF2, if every adsorbate crowds every other": {"50 to 200 °C": "no growth of Ru, with solid RuO2 favoured", "225 to 275 °C": "no growth of Ru, with solid C favoured", "300 to 375 °C": "no growth of Ru, with solid RuO2 favoured", "400 to 425 °C": "self-limited growth, with solid C favoured", "450 to 525 °C": "no growth of Ru, with solid RuO2 favoured", "550 to 650 °C": "etching"}}, "one_simulated_cycle": {"about": "Cycle 3 of rev-vdW-DF2's simulation at 300 °C, on each nm². Only the largest amounts are given.", "doses": [{"dose": "Ru(acac)3", "gases_given_off_less_taken_up": {"H2(g)": 13, "CO2(g)": 6.8, "CO(g)": 5.9, "Ru(acac)3(g)": -1.4, "H2O(g)": 0.056}, "left_after_its_purge": {"O*": 4.4, "CHC*": 1.6, "C2*": 1.2, "CH*": 1.2, "C*": 1.0, "CCO*": 0.078}}, {"dose": "O3", "gases_given_off_less_taken_up": {"O2(g)": 24000000, "O3(g)": -16000000, "CO2(g)": 8.1, "H2(g)": 1.3, "H2O(g)": 0.064}, "left_after_its_purge": {"O*": 16}}]}, "simulated_window_up_to_400_°C": {"rev-vdW-DF2": "175 to 400 °C", "r²SCAN+rVV10": "200 to 400 °C", "optB88-vdW": "200 to 400 °C", "RPBE": "none", "agreement": "The functionals disagree on whether there is one.", "rev-vdW-DF2, if every adsorbate crowds every other": "none", "what the precursor's own deposition leaves of each window if its carbon can also become graphite with no barrier": {"rev-vdW-DF2": "175 °C", "r²SCAN+rVV10": "200 °C", "optB88-vdW": "none"}, "caveat": "Within rev-vdW-DF2's window, a long dose of the precursor by itself favours solid C. It might go on decomposing on that solid, which the model can't show, so a real window may end far lower.", "solids_within_a_cycle": "At 300 °C rev-vdW-DF2 favours solid C after Ru(acac)3, by 0.80 eV an atom; and RuO2 after O3, by 0.80 eV an atom. The model keeps such atoms on top, for another dose to remove, so a real film may be less pure, or that solid.", "self-limited growth, without the window's other conditions": {"rev-vdW-DF2": "150 to 400 °C", "r²SCAN+rVV10": "175 to 400 °C", "optB88-vdW": "175 to 400 °C", "RPBE": "none"}}}